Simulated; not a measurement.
{"formula": "Mg4Co5Te3O18", "space_group": "C2/c", "property": "effective masses", "method": {"name": "r²SCAN+U without spin–orbit coupling or phonons, as the bare bands' conductivity masses, averaged over each edge's carriers at 300 K", "program": "The DFT code and BoltzTraP2 26.3.1"}, "notes": ["A carrier's mass is the harmonic mean over directions.", "The distance to the next band is the least at one k-point, among the states within 0.1 eV of the edge.", "The moments are held in their order, which a real crystal may have lost at 300 K. Another order, even of nearly the same energy, can halve or double a heavy mass.", "These masses can depend strongly on the U, and with the same U two codes differed by a quarter in one of our tests. Real carriers in such a crystal may hop as small polarons, which are left out.", "The remaining notes are on the crystal's structure and ground state.", "In our tests on oxides, the gap in r²SCAN with a U missed measured ones by 0.5 eV on average, and was about as often too wide as too narrow.", "r²SCAN+U can choose the wrong magnetic order, or give one to a crystal that really has none."], "caution": "Some of these results are doubtful; see the notes after them.", "structure": {"cell": {"a": 14.845, "b": 8.835, "c": 10.37, "beta": 94.3}, "sites": [["Mg", "8f", 0.0242, 0.3456, 0.0419], ["Mg", "8f", 0.2041, 0.137, 0.9268], ["Co", "4e", 0, 0.8122, 0.25], ["Co", "8f", 0.1399, 0.1489, 0.2676], ["Co", "8f", 0.1649, 0.2873, 0.5555], ["Te", "4a", 0, 0, 0], ["Te", "8f", 0.1618, 0.4957, 0.8021], ["O", "8f", 0.0703, 0.0123, 0.6616], ["O", "8f", 0.0735, 0.1623, 0.9388], ["O", "8f", 0.0716, 0.1641, 0.4345], ["O", "8f", 0.0772, 0.492, 0.433], ["O", "8f", 0.0953, 0.342, 0.703], ["O", "8f", 0.1058, 0.3477, 0.1963], ["O", "8f", 0.2258, 0.3406, 0.3919], ["O", "8f", 0.2352, 0.3494, 0.8988], ["O", "8f", 0.2487, 0.0272, 0.327]], "relaxed_in": "r²SCAN+U (U = 2.3 eV on Co)", "starting_structure": "a calculated one from the Materials Project"}, "values": {"electron_mass_mₑ": 0.42, "electron_masses_by_direction_mₑ": {"along b": 0.4, "at 11° from the normal to the ab plane": 0.41, "at 11° from a": 0.44}, "electron_density_of_states_mass_mₑ": 0.41, "effective_density_of_conduction_states_at_300_K_per_cm3": 6.5e+18, "conduction_bottom_at": "Γ", "distance_to_the_next_conduction_band_of_its_spin_eV": 0.84, "hole_mass_mₑ": 13, "hole_masses_by_direction_mₑ": {"at 18° from [10−1]": 8.9, "at 2° from [101]": 12, "along b": 27}, "hole_density_of_states_mass_mₑ": 9.7, "effective_density_of_valence_states_at_300_K_per_cm3": 7.6e+20, "valence_top_at": "Γ", "distance_to_the_next_valence_band_of_its_spin_eV": 0.0}, "ground_state": {"method": "r²SCAN+U", "program": "dft", "energy_above_hull_meV_per_atom": 16, "magnetic_order": "antiferromagnetic", "kind_of_order_is_decided_in_this_method": false}, "notes_on_the_results": {"notes": ["The remaining notes are on the crystal's structure and ground state.", "The magnetic order is undecided, since the lowest states are too close to rank with confidence.", "The gap depends on the order: in r²SCAN+U and on the same k-points, another state, with a net moment of 3.0 μB per formula unit, has a gap that is 0.07 eV narrower."], "on_the_method": {"known_error": "We have no test on magnets or on bands as narrow as its holes', whose masses depend strongly on the functional and the U, and whose real carriers often hop as small polarons."}}, "run_times": {"this_property": ["r²SCAN+U single point with band energies, 11 runs (60 atoms, 72 k-points, spin-polarised): from 4.7 min (bands at 143 k-points) to 24 min (bands at 160 k-points) on 16 vCPUs, summing to 1.9 h.", "BoltzTraP2, band interpolation and Boltzmann transport (60 atoms, 24 bands, 607 irreducible k-points): 26 s on 4 vCPUs (AMD EPYC).", "Together these used 31 vCPU-hours."]}}